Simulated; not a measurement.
{"formula": "TaFe4Rh", "space_group": "F-43m", "property": "magnetic ground state among collinear orders", "method": {"name": "r²SCAN", "program": "dft", "known_error": "On metals of V to Ni other than oxides and halides in our tests, it told rightly whether a magnet has a net moment or is an antiferromagnet in 82 of 96, made strong magnets' net moments 14% too large on average, and gave moments to 13 of 22 that have no magnetic order. Its competing phases and elements may have used any of our builds. Put on one zero, their energies agreed within 0.13 meV per atom in nine of ten, but about one magnetic run in fifty ended in another state."}, "notes": ["The moments are spins alone, and a site's is that within a sphere whose radius is about 0.4 of its atom's shortest bond.", "The values with spin–orbit coupling rest on a further run, with no atom moved and the spins started along c. All the others leave it out.", "Moments that are too large can reverse the polarisation's sign, as they do in iron.", "r²SCAN puts the magnetic metals Cr, Fe and Co too low in energy beside many of their compounds, so one that has been made can seem unstable, most of all where that element is among its competing phases.", "In our tests r²SCAN made most magnetic metals' net moments too large, a few by over half. A weak moment can be several times too large, and even a large one may not be real.", "The magnetic orders were compared without spin–orbit coupling, which is strong on Rh, and can change which is lowest."], "caution": "Some of these results are doubtful; see the notes after them.", "structure": {"cell": {"a": 6.769}, "sites": [["Ta", "4a", 0, 0, 0], ["Fe", "16e", 0.6249, 0.6249, 0.6249], ["Rh", "4c", 0.25, 0.25, 0.25]], "relaxed_in": "r²SCAN", "starting_structure": "a calculated one from the Alexandria database"}, "values": {"magnetic_order": "ferrimagnetic", "kind_of_order_is_decided_in_this_method": true, "net_moment_μB_per_formula_unit": 9.77, "magnetisation_T": 1.47, "site_moments_μB": {"Ta": -0.6, "Fe": 2.58, "Rh": 0.74}, "spin_polarisation_at_fermi_level_percent": -59, "with_spin_orbit": {"sizes_of_spin_moments_μB": {"Ta": 0.57, "Fe": 2.6, "Rh": 0.74}, "net_spin_moment_μB_per_formula_unit": 9.91}, "without_it_on_the_same_k_points": {"sizes_of_spin_moments_μB": {"Ta": 0.57, "Fe": 2.6, "Rh": 0.75}, "net_spin_moment_μB_per_formula_unit": 9.93}, "list_of_orders": [{"order": "parallel spins on Fe with Ta opposed", "energy_meV_per_magnetic_atom": 0}, {"order": "spins opposed in 1/4 of the Fe–Fe pairs at 2.39 Å and half at 4.15 Å", "energy_meV_per_magnetic_atom": 109}, {"order": "spins opposed in 1/3 of the Fe–Fe pairs at 2.39 Å and 2/3 at 4.15 Å", "energy_meV_per_magnetic_atom": 167}, {"order": "spins opposed in 2/3 of the Fe–Fe pairs at 2.39 Å and 1/3 at 4.15 Å", "energy_meV_per_magnetic_atom": 354}]}, "ground_state": {"method": "r²SCAN", "program": "dft", "energy_above_hull_meV_per_atom": 67}, "notes_on_the_results": {"notes": ["By their coarse meshes of k-points, the list's energies can be several meV off.", "The polarisation is averaged over about 0.1 eV, and is negative since it favours the minority spin.", "This is the lowest state found from nine collinear starts. The list's distances and energies, per Fe, are from rougher runs with fewer k-points, on the structure relaxed from parallel spins. With the two compared states relaxed and with the full k-points, the best other state whose large spins aren't parallel lies 107 meV per Fe higher. The list leaves out further states, from +191 up."]}}